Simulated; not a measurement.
{"formula": "Ca2GeSi2", "space_group": "C2/m", "property": "relaxed structure and formation energy", "method": {"name": "r²SCAN", "program": "dft", "known_error": "On alloys and other crystals with few anions or none in our tests, it missed measured formation enthalpies by 0.05 eV per atom and volumes by 1.5% on average. Its competing phases and elements may have used any of our builds. Put on one zero, their energies agreed within 0.13 meV per atom in nine of ten, but about one magnetic run in fifty ended in another state."}, "notes": ["The hull is built from a list of measured and predicted phases of these elements, in the same method. Most of those were relaxed by a learned potential and then loosely by DFT, which in a few left the potential's cell as it was.", "The states at the Fermi level are averaged over about 0.1 eV.", "A label such as Ca1 counts that element's sites, in the structure's order.", "The formation energy is relative to fcc Ca, diamond Ge and diamond Si.", "Our list of phases has no other structure of this formula, so none was compared."], "structure": {"cell": {"a": 11.384, "b": 4.35, "c": 10.127, "beta": 115.38}, "sites": [["Ca", "4i", 0.1088, 0, 0.4104], ["Ca", "4i", 0.2728, 0, 0.8421], ["Ge", "4i", 0.478, 0, 0.1996], ["Si", "4i", 0.065, 0, 0.9372], ["Si", "4i", 0.3966, 0, 0.3892]], "relaxed_in": "r²SCAN", "before_relaxation": {"source": "a calculated one from the Alexandria database", "space_group": "C2/m", "cell": {"a": 10.947, "b": 4.596, "c": 10.148, "beta": 115.67}, "sites": [["Ca", "4i", 0.1051, 0, 0.4107], ["Ca", "4i", 0.282, 0, 0.8444], ["Ge", "4i", 0.4522, 0, 0.1858], ["Si", "4i", 0.0455, 0, 0.9163], ["Si", "4i", 0.3886, 0, 0.391]]}}, "values": {"formation_energy_eV_per_atom": -0.465, "energy_above_hull_meV_per_atom": 96, "cohesive_energy_eV_per_atom": 3.94, "band_gap_eV": 0.0, "states_at_fermi_level_per_eV_per_atom": 0.25, "unenhanced_sommerfeld_coefficient_mJ_per_K2_per_mol_of_atoms": 0.6, "density_g_per_cm3": 3.06, "volume_Å3_per_atom": 22.65, "magnetic_order": "none", "dimensions_of_bonding": 3, "is_polar": false, "nearest_neighbours_Å": {"Si–Si": 2.33, "Ge–Si": 2.46, "Ca–Si": 2.91, "Ca–Ge": 2.96}, "neighbours": {"Ca1": "2 Ge at 2.96 Å, 6 Si at 2.99 to 3.37 Å and 3 Ca (1 at 3.64 and 2 at 3.65 Å)", "Ca2": "5 Si (1 at 2.91, 2 at 3.10 and 2 at 3.17 Å) and 4 Ge (1 at 3.04, 1 at 3.36 and 2 at 3.47 Å) [2 more Si at 3.74 Å]", "Ge": "3 Si (1 at 2.46 and 2 at 2.51 Å) and 6 Ca at 2.96 to 3.47 Å", "Si1": "1 Si at 2.33 Å, 2 Ge at 2.51 Å and 4 Ca (1 at 2.91, 2 at 3.10 and 1 at 3.21 Å) [2 more Ca at 3.74 Å]", "Si2": "1 Si at 2.46 Å, 1 Ge at 2.46 Å (Si–Si–Ge 100°) and 7 Ca at 2.99 to 3.37 Å"}, "lowest_mixture_of_other_formulas": [{"formula": "CaSi2", "space_group": "R-3m", "share_of_atoms": 0.6, "formation_energy_eV_per_atom": -0.431, "structure_is_from": "the Materials Project"}, {"formula": "CaGe", "space_group": "Cmcm", "share_of_atoms": 0.4, "formation_energy_eV_per_atom": -0.757, "structure_is_from": "the Materials Project"}], "energy_above_that_mixture_meV_per_atom": 96}, "notes_on_the_results": {"notes": ["DFT reaches this structure both by itself and after a learned potential has taken the relaxation's first steps. No distortion of lower symmetry was looked for, except any that an order of spins or orbitals brings, so the crystal may be unstable against one.", "No moments survive from a start with parallel spins.", "Its electrons could fill whole bands, but these overlap the next by at least 0.79 eV."]}, "run_times": {"relaxation_and_ground_state": ["The learned potential PET-MAD, first guess at the structure, which DFT may not use (10 atoms): 15 s on 4 vCPUs (AMD EPYC).", "r²SCAN single point, 4 runs (10 atoms): from 9 s (144 k-points, light settings) to 17 s (50 k-points, spin-polarised) on 4 vCPUs, summing to 53 s.", "r²SCAN single point, 4 runs (10 atoms): from 6 s (192 k-points, spin-polarised, light settings) to 15 s (480 k-points) on 16 vCPUs (AMD EPYC), summing to 37 s.", "r²SCAN relaxation, 5 runs (10 atoms): from 6 s (72 k-points, 5 steps) to 24 s (480 k-points, 6 steps) on 16 vCPUs (AMD EPYC), summing to 68 s.", "r²SCAN single point with band energies, 3 runs (10 atoms, 240 k-points): from 7 s (bands at 22 k-points) to 10 s (bands at 282 k-points) on 16 vCPUs (AMD EPYC), summing to 26 s.", "Together these used 39 vCPU-minutes."]}}